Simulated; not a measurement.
{"formula": "Sr2PdCuP2", "space_group": "P-6m2", "property": "plasma frequency and Fermi velocity", "method": {"name": "r²SCAN", "program": "The DFT code and BoltzTraP2 26.3.1", "known_error": "In our tests on 28 metals, its plasma frequencies missed the measured ones by 13% in the median and were mostly too high, most of all in the magnets Fe and FeSn, at 1.7 and 2.6 times the measured."}, "notes": ["BoltzTraP2 interpolated the bands from 312 irreducible k-points. The sums over the Fermi surface are at 300 K, without spin–orbit coupling. The plasma frequency is Drude's, unscreened. All electrons are taken to have one mean free path λ, which isn't calculated. Correlations that make electrons heavier are left out."], "caution": "Some of these results are doubtful; see the notes after them.", "values": {"plasma_frequency_eV": 3.63, "rms_fermi_velocity_1e5_m_per_s": 7.38, "resistivity_times_mean_free_path_1e-16_ohm_m2": 28.7, "lowest_plasma_frequency_eV": 0.1, "highest_plasma_frequency_eV": 4.45, "resistivity_times_mean_free_path_along_best_axis_1e-16_ohm_m2": 19.2, "resistivity_times_mean_free_path_along_worst_axis_1e-16_ohm_m2": null}, "structure": {"cell": {"a": 4.118, "c": 8.746}, "sites": [["Sr", "2g", 0, 0, 0.2503], ["Pd", "1c", "1/3", "2/3", 0], ["Cu", "1f", "2/3", "1/3", 0.5], ["P", "1d", "1/3", "2/3", 0.5], ["P", "1e", "2/3", "1/3", 0]], "relaxed_in": "r²SCAN", "starting_structure": "a calculated one from the Open Quantum Materials Database"}, "ground_state": {"method": "r²SCAN", "program": "dft", "energy_above_hull_meV_per_atom": 0, "magnetic_order": "none"}, "notes_on_the_results": {"notes": ["The plasma frequency is 4.45 eV in the ab plane and 0.10 along c, with a root mean square of 3.63. On their own k-mesh, these sums have 0.20 states per eV and atom at the Fermi level.", "The resistivity times λ is 19.2 × 10⁻¹⁶ Ω m² in the ab plane and 33000 along c, with a harmonic mean of 28.7. A product of over 999 isn't given as a value, since it is only rough, and the k-mesh's noise can make it far too low.", "A plasma frequency under 0.2 eV may be mostly the k-mesh's noise."]}, "run_times": {"this_property": ["r²SCAN single point with band energies, 2 runs (6 atoms, 500 k-points): 21 s (bands at 64 k-points) and 34 s (bands at 150 k-points) on 4 vCPUs (AMD EPYC).", "r²SCAN single point with band energies, 3 runs (6 atoms, 500 k-points): from 13 s (bands at 312 k-points) to 14 s (bands at 320 k-points) on 16 vCPUs (AMD EPYC), summing to 40 s.", "BoltzTraP2, band interpolation and Boltzmann transport, 3 runs (6 atoms, 4 bands): from 6 s (64 irreducible k-points) to 8 s (312 irreducible k-points) on 4 vCPUs (AMD EPYC), summing to 20 s.", "Together these used 16 vCPU-minutes."]}}